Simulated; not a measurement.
{"formula": "C18H24O2", "space_group": "P-1", "property": "band gap", "method": {"name": "HSE06, without phonons or spin–orbit coupling, but for the values that name the coupling", "program": "dft", "known_error": ""}, "notes": ["Coordinates of k are in the reciprocal axes of the conventional cell."], "structure": {"cell": {"a": 6.794, "b": 7.845, "c": 8.055, "alpha": 70.3, "beta": 66.03, "gamma": 66.89}, "sites": [["C", "2i", 0.0447, 0.2967, 0.2579], ["C", "2i", 0.0544, 0.9897, 0.5634], ["C", "2i", 0.0573, 0.8345, 0.7168], ["C", "2i", 0.1531, 0.2805, 0.3811], ["C", "2i", 0.1591, 0.1291, 0.5312], ["C", "2i", 0.3294, 0.7254, 0.0756], ["C", "2i", 0.3616, 0.2396, 0.6324], ["C", "2i", 0.4384, 0.6689, 0.2259], ["C", "2i", 0.4549, 0.1853, 0.79], ["H", "2i", 0.0436, 0.4159, 0.1399], ["H", "2i", 0.1391, 0.8219, 0.8126], ["H", "2i", 0.194, 0.8593, 0.0857], ["H", "2i", 0.2317, 0.3865, 0.3566], ["H", "2i", 0.234, 0.3789, 0.6312], ["H", "2i", 0.2574, 0.6179, 0.0869], ["H", "2i", 0.3115, 0.6519, 0.3634], ["H", "2i", 0.3194, 0.1731, 0.9226], ["H", "2i", 0.4523, 0.7441, 0.9368], ["H", "2i", 0.4194, 0.9545, 0.2115], ["H", "2i", 0.4328, 0.4697, 0.7812], ["H", "2i", 0.4958, 0.2455, 0.498], ["O", "2i", 0.26, 0.1002, 0.6562]], "relaxed_in": "r²SCAN+rVV10", "starting_structure": "a measured one from the Crystallography Open Database"}, "values": {"band_gap_eV": 3.63, "gap_type": "indirect", "valence_top_at": "zone-boundary point k = (0.5, 0, 0)", "conduction_bottom_at": "zone-boundary point k = (0.5, 0.5, 0)", "least_direct_gap_eV": 3.67, "least_direct_gap_at": "zone-boundary point k = (0.5, 0.5, 0)", "band_gap_with_spin_orbit_eV": 3.63}, "ground_state": {"method": "r²SCAN+rVV10", "program": "dft", "energy_above_hull_meV_per_atom": 119, "band_gap_eV": 2.95, "magnetic_order": "none"}, "notes_on_the_results": {"notes": ["Spin–orbit coupling doesn't change the gap in r²SCAN on this structure, and so is taken not to change HSE06's.", "The remaining notes are on the crystal's structure and ground state.", "Its volume ends 7% smaller than in the measured structure from which it began. The calculation leaves out thermal and zero-point expansion."]}, "run_times": {"this_property": ["HSE06 single point with band energies (44 atoms, 36 k-points, bands at 6 k-points): 26 s on 16 vCPUs (AMD EPYC).", "r²SCAN single point, 2 runs (44 atoms): 5 s (36 k-points) and 11 s (120 k-points) on 16 vCPUs (AMD EPYC).", "r²SCAN single point with band energies, 2 runs (44 atoms, 36 k-points): 9 s (bands at 29 k-points) and 11 s (bands at 126 k-points) on 16 vCPUs (AMD EPYC).", "r²SCAN+SOC single point with band energies (44 atoms, 36 k-points, with a search for the band edges over many further k-points): 14 s on 16 vCPUs (AMD EPYC).", "Together these used 20 vCPU-minutes.", "Of these, the runs added for a study of the band edges with spin–orbit coupling (methods run: r²SCAN, r²SCAN+SOC) used 13 vCPU-minutes.", "A calculation may also rest on runs that weren't added for it."]}}